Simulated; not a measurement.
{"formula": "Na3Au2Sn4", "space_group": "C2/m", "property": "Mössbauer parameters", "of": {"nucleus": "119Sn"}, "method": {"name": "r²SCAN", "program": "dft", "known_error": "In our tests its isomer shifts missed 27 measured ones by 0.12 mm/s on average, and its splittings were typically a quarter off, and too large for tin(II)."}, "notes": ["The parameters are for atoms at rest. Velocities are for the γ ray of 23.87 keV. The splitting has the sign of eQVzz, for the excited level's tabulated quadrupole moment Q of −132 mb (Stone, IAEA, INDC(NDS)-0833, 2021). A site's number counts its element's sites in the structure's order.", "The isomer shift is against CaSnO₃ or SnO₂, from the density at the nucleus by a straight line that is fitted to the measured shifts of 27 sites. How well it ranks similar crystals hasn't been tested.", "Spin–orbit coupling is left out, which can move the gradients at and beside Au and Sn. In our tests it moved some heavy elements' by next to nothing, and Bi's in Bi₂Se₃ by over half."], "values": {"sites": {"Sn1": {"isomer_shift_mm_per_s": 2.03, "quadrupole_splitting_mm_per_s": 0.58, "Vzz_1e21_V_per_m2": -6.58, "asymmetry": 0.61, "Vzz_axis": "along b"}, "Sn2": {"isomer_shift_mm_per_s": 2.15, "quadrupole_splitting_mm_per_s": 0.76, "Vzz_1e21_V_per_m2": -9.09, "asymmetry": 0.24, "Vzz_axis": "towards a neighbouring Au"}}, "mean_isomer_shift_mm_per_s": 2.09}, "structure": {"cell": {"a": 11.301, "b": 4.654, "c": 9.316, "beta": 113.65}, "sites": [["Na", "2a", 0, 0, 0], ["Na", "4i", 0.314, 0, 0.3787], ["Au", "4i", 0.4036, 0, 0.7356], ["Sn", "4i", 0.0137, 0, 0.348], ["Sn", "4i", 0.2524, 0, 0.9018]], "relaxed_in": "r²SCAN", "starting_structure": "a calculated one from the Alexandria database"}, "ground_state": {"method": "r²SCAN", "program": "dft", "energy_above_hull_meV_per_atom": 0, "magnetic_order": "none"}, "notes_on_the_results": {"notes": ["By Löwdin's projections, Sn1's valence shell holds 1.55 s and 3.11 p electrons, of which the p orbital along the axis of Vzz holds 1.15 electrons, and the two across it 0.98 each on average; Sn2's valence shell holds 1.52 s and 2.89 p electrons, of which the p orbital along the axis of Vzz holds 1.10 electrons, and the two across it 0.90 each on average. These counts move charge from anions to cations, so they compare only between sites with like neighbours, and to about 0.03 electron. In our tests such counts followed large changes of a gradient, but not always those of about 10%. In a few test crystals an s electron was worth about +3.6 mm/s of shift, and a p electron −0.4."]}, "run_times": {"this_property": ["r²SCAN single point with electric field gradients, 2 runs (9 atoms): 10 s (972 k-points) and 17 s (1,944 k-points) on 16 vCPUs (AMD EPYC).", "r²SCAN single point (9 atoms, 480 k-points): 23 s on 16 vCPUs (Intel Xeon).", "Together these used 13 vCPU-minutes."]}}